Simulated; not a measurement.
{"formula": "Ag2CuF5", "space_group": "Pbam", "property": "orbital make-up of the electronic states", "method": {"name": "r²SCAN+U (U = 3 eV on Cu), with Löwdin's projections of the states", "program": "our DFT code", "known_error": "In our tests on eleven compounds of Cr to Ni, VASP's U, which acts on other orbitals than our DFT code's, gave the d states 1 to 9 points more of the valence edge, in one made the lowest empty state another band's, and moved the d states' centre up by up to 0.4 eV and the anion's p down by up to 0.6 in the five where those were compared, while another choice of orbitals often changes a share by 10 to 60% of itself."}, "notes": ["Our DFT code projects the states on free atoms' orbitals, made orthogonal by Löwdin's method, and our own script averages over energy, so counts and shares are approximate.", "A shell's centre is the mean energy of the middle 80% of its filled states, over all its element's atoms, and its marks are the means around their 10% and 90% points. Its count includes its share of the bonds, so a formally empty shell has one too.", "What a shell has below the lowest energy that is counted, as in the 2s bands of N, O and F, is left out, so its count can be short.", "Energies are from the Fermi level, and states are counted down to −12 eV. A shell may have gaps between its marks, so its centre is a mean and needn't be a level. Weight in a distant band can pull a mark far out, and the centre too.", "The U lowers the filled states of the shell that it acts on and raises the empty ones, so these figures depend on its size.", "Densities of states are of both spins, and are converged to about 5%, except beside narrow peaks and in dips. Those at the Fermi level are averaged over about 0.1 eV, so beside a steep edge they take in its tail.", "The rest of the states lies in shells that aren't named, such as most elements' outer s, or in no orbital, as between the atoms. Most metals' empty p shells aren't projected on, so their neighbours' counts and shares take in part of that weight.", "The remaining notes are on the crystal's structure and ground state.", "r²SCAN+U can choose the wrong magnetic order, or give one to a crystal that really has none."], "caution": "The crystal's structure or ground state is in some doubt; see the notes after the results.", "structure": {"cell": {"a": 6.45, "b": 9.27, "c": 3.245}, "sites": [["Ag", "4g", 0.0222, 0.3283, 0], ["Cu", "2b", 0, 0, 0.5], ["F", "2d", 0, 0.5, 0.5], ["F", "4g", 0.1626, 0.0837, 0], ["F", "4h", 0.1478, 0.8225, 0.5]], "relaxed_in": "r²SCAN+U (U = 3 eV on Cu)", "starting_structure": "a calculated one from the Alexandria database"}, "values": {"filled_shells": {"Ag 4d": {"electrons_per_atom": 9.6, "centre_eV": -1.55, "lower_mark_eV": -4.0, "upper_mark_eV": -0.6}, "Cu 3d": {"electrons_per_atom": 9.1, "centre_eV": -3.47, "lower_mark_eV": -5.7, "upper_mark_eV": -1.3}, "F 2p": {"electrons_per_atom": 5.7, "centre_eV": -3.59, "lower_mark_eV": -5.3, "upper_mark_eV": -1.0}}, "states_at_the_fermi_level_per_eV_per_atom": 0.4, "mean_states_per_eV_per_atom_in_ranges_from_the_fermi_level": {"−1.5 to 0 eV": 1.41, "−0.3 to 0 eV": 0.47, "0 to 0.3 eV": 0.36, "0 to 1.5 eV": 0.084}, "shares_at_the_fermi_level_percent": {"Ag 4d": 39, "F 2p": 38, "Cu 3d": 22, "the rest": 1}, "states_at_the_fermi_level_per_eV_per_atom_of_its_element": {"Ag 4d": 0.62, "Cu 3d": 0.71, "F 2p": 0.24}}, "ground_state": {"method": "r²SCAN+U", "program": "our DFT code", "energy_above_hull_meV_per_atom": 42, "magnetic_order": "ferromagnetic"}, "notes_on_the_results": {"notes": ["Within 1.5 eV of the Fermi level the density of states, per eV and atom and averaged over about 0.1 eV, is highest (2.16) at −0.90 eV. It stays above half of that from −1.68 to −0.43 eV, which reaches beyond those 1.5 eV. Within 1.5 eV of the Fermi level it is lowest (0.000) at +1.25 eV.", "The remaining notes are on the crystal's structure and ground state.", "The electrons with a U may settle in several states, and this is the lowest that a search found in this cell.", "The crystal comes out as a metal with its U, which suits insulators: a U favours moments, and an order of charges or orbitals that would open a gap can be missed."]}, "run_times": {"this_property": ["Our DFT code, r²SCAN+U single point with density of states (16 atoms, 264 k-points, 1,400-point k-mesh for the density of states, spin-polarised): 82 s on 16 vCPUs (AMD EPYC)."]}}